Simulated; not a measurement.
{"formula": "Hf2Fe2Al", "space_group": "Cmmm", "property": "plasma frequency and Fermi velocity", "method": {"name": "r²SCAN", "program": "The DFT code and BoltzTraP2 26.3.1", "known_error": "In our tests on 28 metals, its plasma frequencies missed the measured ones by 13% in the median and were mostly too high, most of all in the magnets Fe and FeSn, at 1.7 and 2.6 times the measured."}, "notes": ["BoltzTraP2 interpolated the bands from 402 irreducible k-points. The sums over the Fermi surface are at 300 K, without spin–orbit coupling. The plasma frequency is Drude's, unscreened. All electrons are taken to have one mean free path λ, which isn't calculated. Correlations that make electrons heavier are left out.", "These are the figures of the magnetic order that is given, and can change much with that order.", "The remaining notes are on the crystal's structure and ground state.", "r²SCAN puts the magnetic metals Cr, Fe and Co too low in energy beside many of their compounds, so one that has been made can seem unstable, most of all where that element is among its competing phases.", "r²SCAN can give a metal moments that are too large, or that the real one lacks, and can choose the wrong order."], "values": {"plasma_frequency_eV": 4.07, "rms_fermi_velocity_1e5_m_per_s": 4.31, "resistivity_times_mean_free_path_1e-16_ohm_m2": 14.3, "lowest_plasma_frequency_eV": 2.7, "highest_plasma_frequency_eV": 4.93, "resistivity_times_mean_free_path_along_best_axis_1e-16_ohm_m2": 9.61, "resistivity_times_mean_free_path_along_worst_axis_1e-16_ohm_m2": 29.1, "spin_polarisation_of_current_percent": 36}, "structure": {"cell": {"a": 3.59, "b": 13.595, "c": 3.391}, "sites": [["Hf", "4i", 0, 0.1263, 0], ["Fe", "4j", 0, 0.3041, 0.5], ["Al", "2c", 0.5, 0, 0.5]], "relaxed_in": "r²SCAN", "starting_structure": "a guess, made by putting other elements into a structure that a learned potential had relaxed, and scaling its cell"}, "ground_state": {"method": "r²SCAN", "program": "dft", "energy_above_hull_meV_per_atom": 190, "magnetic_order": "ferromagnetic"}, "notes_on_the_results": {"notes": ["The plasma frequency is 4.93 eV along a, 4.26 along c and 2.70 along b, with a root mean square of 4.07.", "The resistivity times λ is 9.61 × 10⁻¹⁶ Ω m² along a, 14.1 along c and 29.1 along b, with a harmonic mean of 14.3.", "The mean plasma frequency is 3.36 eV for the majority spin and 2.30 eV for the minority spin, which add in squares. In these sums the two spins have 0.23 and 0.34 states per eV and atom, with root-mean-square velocities of 5.60 and 3.15 × 10⁵ m/s. With one relaxation time, the current's spin polarisation is 36%, in favour of the majority spin."]}, "run_times": {"this_property": ["r²SCAN single point with band energies, 3 runs (5 atoms, 1,188 k-points, spin-polarised): from 16 s (bands at 162 k-points) to 22 s (bands at 320 k-points) on 16 vCPUs (AMD EPYC), summing to 59 s.", "BoltzTraP2, band interpolation and Boltzmann transport, 2 runs (5 atoms, 10 bands): 9 s (162 irreducible k-points) and 10 s (402 irreducible k-points) on 4 vCPUs (AMD EPYC).", "Together these used 17 vCPU-minutes."]}}